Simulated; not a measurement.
{"formula": "Y8BSe4S3", "space_group": "R-3m", "property": "relaxed structure and formation energy", "method": {"name": "r²SCAN", "program": "dft", "known_error": "On compounds other than oxides and halides in our tests, it missed measured formation enthalpies by 0.06 eV per atom and volumes by 1.6% on average. Its competing phases and elements may have used any of our builds. Put on one zero, their energies agreed within 0.13 meV per atom in nine of ten, but about one magnetic run in fifty ended in another state."}, "notes": ["A learned potential took the relaxation's first steps, and DFT finished it. No distortion of lower symmetry was looked for, except any that an order of spins or orbitals brings, so the crystal may be unstable against one.", "The hull is built from a list of measured and predicted phases of these elements, in the same method. Most of those were relaxed by a learned potential and then loosely by DFT, which in a few left the potential's cell as it was.", "In our tests the cohesive energies of 22 transition metals missed by 0.4 eV per atom on average, and a compound carries its elements' errors in proportion.", "The states at the Fermi level are averaged over about 0.1 eV.", "A label such as Y1 counts that element's sites, in the structure's order.", "Our list of phases has no other structure of this formula, so none was compared."], "values": {"formation_energy_eV_per_atom": -1.994, "energy_above_hull_meV_per_atom": 0, "cohesive_energy_eV_per_atom": 5.63, "band_gap_eV": 0.0, "states_at_fermi_level_per_eV_per_atom": 0.28, "unenhanced_sommerfeld_coefficient_mJ_per_K2_per_mol_of_atoms": 0.66, "density_g_per_cm3": 5.24, "volume_Å3_per_atom": 22.47, "magnetic_order": "none", "dimensions_of_bonding": 3, "is_polar": false, "nearest_neighbours_Å": {"Y–B": 2.59, "Y–S": 2.74, "Y–Se": 2.89}, "neighbours": {"Y1": "3 S at 2.74 Å and 3 Se at 2.91 Å [YS₃Se₃ octahedron, angles 86 to 92°]", "Y2": "1 B at 2.59 Å, 2 S at 2.77 Å, 3 Se (2 at 2.89 and 1 at 3.06 Å) and 4 Y (2 at 3.61 and 2 at 3.71 Å) [YBS₂Se₃ octahedron, angles 83 to 95°]", "B": "6 Y at 2.59 Å", "Se1": "6 Y at 3.06 Å", "Se2": "6 Y (4 at 2.89 and 2 at 2.91 Å)", "S": "6 Y (2 at 2.74 and 4 at 2.77 Å)"}, "lowest_mixture_of_other_formulas": [{"formula": "Y6BSe3S2", "space_group": "C2/m", "share_of_atoms": 0.75, "formation_energy_eV_per_atom": -1.94, "structure_is_by_analogy": true}, {"formula": "Y2SeS", "space_group": "R-3m", "share_of_atoms": 0.25, "formation_energy_eV_per_atom": -2.153, "structure_is_from": "Alexandria"}], "energy_above_that_mixture_meV_per_atom": -1}, "structure": {"cell": {"a": 7.921, "c": 19.849}, "sites": [["Y", "6c", 0, 0, 0.2571], ["Y", "18h", 0.1563, 0.8437, 0.0733], ["B", "3a", 0, 0, 0], ["Se", "3b", 0, 0, 0.5], ["Se", "9d", 0.5, 0, 0.5], ["S", "9e", 0.5, 0, 0]], "relaxed_in": "r²SCAN", "before_relaxation": {"source": "a calculated one from the Alexandria database", "space_group": "R-3m", "cell": {"a": 7.935, "c": 19.931}, "sites": [["Y", "6c", 0, 0, 0.2573], ["Y", "18h", 0.1564, 0.8436, 0.0733], ["B", "3a", 0, 0, 0], ["Se", "3b", 0, 0, 0.5], ["Se", "9d", 0.5, 0, 0.5], ["S", "9e", 0.5, 0, 0]]}}, "notes_on_the_results": {"notes": ["Through its 3 Se and 3 S, Y1 shares edges with 12 Y, and corners with 6 Y (Y–S/Se–Y 180°). Through its 3 Se and 2 S, Y2 shares edges with 8 Y, and corners with 9 Y (Y–S/Se–Y 80 to 180°). That count leaves out B.", "The formation energy is relative to hcp Y (ferromagnetic in r²SCAN, unlike the real metal; the moments lower that metal by about 40 meV per Y atom), α-rhombohedral B, trigonal Se and orthorhombic S₈.", "The relaxed crystal is itself among the listed phases, one from Alexandria.", "No lower state came from starting with parallel spins."]}, "run_times": {"relaxation_and_ground_state": ["The learned potential PET-MAD, first guess at the structure, which DFT may not use (16 atoms): 11 s on 4 vCPUs (AMD EPYC).", "r²SCAN single point, 4 runs (16 atoms): from 13 s (98 k-points, light settings) to 28 s (3×3×3 k-mesh, spin-polarised) on 4 vCPUs (AMD EPYC), summing to 85 s.", "r²SCAN single point (16 atoms, 700 k-points): 19 s on 16 vCPUs (AMD EPYC).", "r²SCAN relaxation (16 atoms, 5×5×5 k-mesh, 4 steps): 12 s on 16 vCPUs (AMD EPYC).", "r²SCAN single point with band energies (16 atoms, 5×5×5 k-mesh, bands at 90 k-points): 15 s on 16 vCPUs (AMD EPYC).", "Together these used 19 vCPU-minutes."]}}